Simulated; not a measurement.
{"formula": "LaRhAu", "space_group": "Pmma", "property": "Mössbauer parameters", "of": {"nucleus": "197Au"}, "method": {"name": "r²SCAN", "program": "dft", "known_error": "Those of linear gold(I) were 11 to 38% too small, and those of square-planar gold(III) up to 1.9 mm/s off, most of all where the measured one is near zero."}, "notes": ["Spin–orbit coupling is left out, which can move the gradients at and beside Au. In our tests it moved some heavy elements' by next to nothing, and Bi's in Bi₂Se₃ by over half.", "Where the asymmetry is near 1, the signs and Vzz's axis say little.", "The line was fitted to shifts from −1.47 to +2.45 mm/s, so one outside that range may be further off."], "structure": {"cell": {"a": 4.346, "b": 3.983, "c": 8.162}, "sites": [["La", "2e", 0.25, 0, 0.2199], ["Rh", "2f", 0.25, 0.5, 0.9284], ["Au", "2f", 0.25, 0.5, 0.6036]], "relaxed_in": "r²SCAN", "starting_structure": "a calculated one from the Alexandria database"}, "values": {"sites": {"Au": {"isomer_shift_mm_per_s": null, "quadrupole_splitting_mm_per_s": 3.6, "Vzz_1e21_V_per_m2": 29.8, "asymmetry": 0.94, "Vzz_axis": "along b"}}}, "ground_state": {"method": "r²SCAN", "program": "dft", "energy_above_hull_meV_per_atom": 87, "magnetic_order": "none"}, "notes_on_the_results": {"notes": ["The parameters are for atoms at rest. Velocities are for the γ ray of 77.3 keV. The splitting has the sign of eQVzz, for the ground level's tabulated quadrupole moment Q of +547 mb (Stone, IAEA, INDC(NDS)-0833, 2021).", "At Au the isomer shift comes out as +5.41 mm/s.", "By Löwdin's projections in the DFT code, Au's d orbitals hold 9.67 electrons, and dxy + dx²−y² − (dxz + dyz)/2 − dz² is −0.03, with z along the axis of Vzz. These counts move charge from anions to cations, so they compare only between sites with like neighbours, and to about 0.03 electron. A positive imbalance makes Vzz more positive, but uneven p orbitals, which aren't counted, often outweigh it.", "The isomer shift is against a source in Pt, from the density at the nucleus by a straight line that is fitted to the measured shifts of 12 sites. It misses those by nearly a fifth of their range, so the shift isn't given as a value."]}, "run_times": {"this_property": ["r²SCAN single point with electric field gradients (6 atoms, 2,730 k-points): 98 s on 4 vCPUs (Intel Xeon).", "r²SCAN single point with electric field gradients on a coarser k-mesh as a check (6 atoms, 1,320 k-points): 30 s on 4 vCPUs (Intel Xeon).", "r²SCAN single point (6 atoms, 630 k-points): 46 s on 4 vCPUs (Intel Xeon).", "Together these used 12 vCPU-minutes."]}}